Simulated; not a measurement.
{"formula": "La6In5Ga", "space_group": "Cmmm", "property": "Bader charges", "method": {"name": "r²SCAN, with Bader's analysis of the density", "program": "our DFT code", "known_error": "In our tests on over 100 crystals, our DFT code's and VASP's mean charges of an element differed by 0.01 e in the median, and by about 0.3 e at most, in perchlorates, where our DFT code's match a calculation with all the electrons."}, "notes": ["Sites are numbered by element in the order of the structure's list, and are given only where an element's atoms differ by 0.05 e or more.", "A Bader charge is not an oxidation state: in a salt it's usually smaller, and in an alloy it also counts how the atoms share the space.", "Our own script averages the atoms' charges, and gives any maximum of the density on a bond between two like atoms of a non-metal or metalloid to those atoms.", "Electrons between the atoms, as in an electride, count as an atom's unless the density has a maximum there."], "structure": {"cell": {"a": 5.565, "b": 16.69, "c": 7.832}, "sites": [["La", "4k", 0, 0, 0.2579], ["La", "8n", 0, 0.3379, 0.253], ["In", "2b", 0.5, 0, 0], ["In", "4i", 0, 0.1688, 0], ["In", "4j", 0, 0.1706, 0.5], ["Ga", "2c", 0.5, 0, 0.5]], "relaxed_in": "r²SCAN", "starting_structure": "a calculated one from the Alexandria database"}, "values": {"mean_charges_e": {"La": 1.19, "In": -1.17, "Ga": -1.29}, "charges_of_unlike_sites_e": {"In1": -1.23, "In2": -1.14, "In3": -1.17}, "mean_basin_volumes_Å3": {"La": 26.2, "In": 35.0, "Ga": 31.7}}, "ground_state": {"method": "r²SCAN", "program": "our DFT code", "energy_above_hull_meV_per_atom": 35, "magnetic_order": "none"}, "run_times": {"this_property": ["Our DFT code, r²SCAN single point with Bader charges (12 atoms, 300 k-points): 22 s on 16 vCPUs (AMD EPYC)."]}}